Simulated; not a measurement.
{"formula": "NaMo2(PO4)3", "space_group": "C2", "property": "effective masses", "method": {"name": "r²SCAN+U without spin–orbit coupling or phonons, as the bare bands' conductivity masses, averaged over each edge's carriers at 300 K", "program": "The DFT code and BoltzTraP2 26.3.1"}, "notes": ["A carrier's mass is the harmonic mean over directions.", "The distance to the next band is the least at one k-point, among the states within 0.1 eV of the edge.", "The moments are held in their order, which a real crystal may have lost at 300 K. Another order, even of nearly the same energy, can halve or double a heavy mass.", "Values are capped at 50 mₑ. A heavier mass is only rough, and the interpolation's noise can make it far too light.", "These masses can depend strongly on the U, and with the same U two codes differed by a quarter in one of our tests. Real carriers in such a crystal may hop as small polarons, which are left out.", "The remaining notes are on the crystal's structure and ground state.", "The gap in r²SCAN+U may be too narrow, but a U on Mo or W can also open a gap in a crystal that is really a metal.", "r²SCAN+U can choose the wrong magnetic order, or give one to a crystal that really has none.", "With a U, an order of the d orbitals can distort a crystal far more than it really does."], "caution": "Some of these results are doubtful; see the notes after them.", "values": {"electron_mass_mₑ": 6.0, "electron_masses_by_direction_mₑ": {"along b": 2.3, "at 3° from the normal to the bc plane": 24, "at 3° from c": 47}, "electron_density_of_states_mass_mₑ": 5.4, "effective_density_of_conduction_states_at_300_K_per_cm3": 3.1e+20, "distance_to_the_next_conduction_band_of_its_spin_eV": 0.02, "hole_mass_mₑ": 33, "hole_masses_by_direction_mₑ": {"along b": 26, "at 20° from a": 30, "at 20° from the normal to the ab plane": "over 50"}, "hole_density_of_states_mass_mₑ": 14, "effective_density_of_valence_states_at_300_K_per_cm3": 1.3e+21, "distance_to_the_next_valence_band_of_its_spin_eV": 0.0}, "structure": {"cell": {"a": 15.146, "b": 8.654, "c": 8.919, "beta": 124.48}, "sites": [["Na", "4c", 0.2475, 0, 0.2507], ["Mo", "4c", 0.1058, 0.4968, 0.318], ["Mo", "4c", 0.1056, 0.9974, 0.8186], ["P", "2a", 0, 0.2067, 0], ["P", "2b", 0, 0.2889, 0.5], ["P", "4c", 0.1437, 0.8529, 0.4968], ["P", "4c", 0.1454, 0.64, 0.9983], ["O", "4c", 0.0416, 0.9127, 0.3217], ["O", "4c", 0.0475, 0.5766, 0.8246], ["O", "4c", 0.0614, 0.1894, 0.6719], ["O", "4c", 0.0631, 0.305, 0.174], ["O", "4c", 0.0834, 0.1078, 0.0003], ["O", "4c", 0.0828, 0.3891, 0.4982], ["O", "4c", 0.1459, 0.8828, 0.6662], ["O", "4c", 0.1481, 0.5986, 0.1674], ["O", "4c", 0.1523, 0.6756, 0.4867], ["O", "4c", 0.1523, 0.8171, 0.9948], ["O", "4c", 0.2372, 0.9266, 0.5029], ["O", "4c", 0.2436, 0.5718, 0.011]], "relaxed_in": "r²SCAN+U (U = 2.7 eV on Mo)", "starting_structure": "a measured one from the Crystallography Open Database"}, "ground_state": {"method": "r²SCAN+U", "program": "dft", "energy_above_hull_meV_per_atom": 0, "magnetic_order": "antiferromagnetic"}, "notes_on_the_results": {"notes": ["Holes: 25.7 mₑ along b, 29.7 at 20° from a and 55 at 20° from the normal to the ab plane, with a harmonic mean of 33.0. Their density-of-states mass, with all bands and valleys, is 13.6 mₑ. At the edge's own wavevector, the next band of its spin lies 0.03 eV lower. Among the states within 0.1 eV of the edge, that vertical distance falls to zero.", "The magnetic cell is twice as large as the crystal's primitive cell. That folds the bands, so the next band can be the same one, brought from another wavevector.", "The remaining notes are on the crystal's structure and ground state.", "The crystal's relaxation began in space group R-3c with 36 atoms in the primitive cell, and didn't keep that symmetry."], "on_the_method": {"known_error": "We have no test on magnets or on bands as narrow as its electrons' and holes', whose masses depend strongly on the functional and the U, and whose real carriers often hop as small polarons."}}, "run_times": {"this_property": ["r²SCAN+U single point with band energies, 8 runs (72 atoms, 36 k-points, spin-polarised): from 79 s (bands at 1 k-point) to 9.4 min (bands at 160 k-points) on 16 vCPUs (AMD EPYC), summing to 49 min.", "BoltzTraP2, band interpolation and Boltzmann transport (72 atoms, 24 bands, 170 irreducible k-points): 7 s on 4 vCPUs (AMD EPYC).", "Together these used 13 vCPU-hours."]}}